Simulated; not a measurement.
{"formula": "Ta4Nb3Co6", "space_group": "R-3m", "property": "relaxed structure and formation energy", "method": {"name": "r²SCAN", "program": "dft", "known_error": "On magnetic metals in our tests, it missed measured formation enthalpies by 0.08 eV per atom and volumes by 2% on average. Its competing phases and elements may have used any of our builds. Put on one zero, their energies agreed within 0.13 meV per atom in nine of ten, but about one magnetic run in fifty ended in another state."}, "notes": ["A learned potential took the relaxation's first steps, and DFT finished it. No distortion of lower symmetry was looked for, except any that an order of spins or orbitals brings, so the crystal may be unstable against one.", "The values with spin–orbit coupling rest on a further run, with no atom moved and the spins started along c. All the others leave it out.", "The hull is built from a list of measured and predicted phases of these elements, in the same method. Most of those were relaxed by a learned potential and then loosely by DFT, which in a few left the potential's cell as it was.", "In our tests the cohesive energies of 22 transition metals missed by 0.4 eV per atom on average, and a compound carries its elements' errors in proportion.", "The states at the Fermi level are averaged over about 0.1 eV.", "A label such as Ta1 counts that element's sites, in the structure's order.", "The formation energy is relative to bcc Ta, bcc Nb and ferromagnetic fcc Co (lower in r²SCAN than its usual form).", "r²SCAN puts the magnetic metals Cr, Fe and Co too low in energy beside many of their compounds, so one that has been made can seem unstable, most of all where that element is among its competing phases. In our tests, the formation energies of CoSb, Co₂P, Zr₂Co, HfCo₂, FeGe, FeSi and Cr₃Si lay about 0.1 to 0.2 eV per atom above measured ones, but those of Pt's alloys with Cr or Fe (CrPt₃, FePt, FePt₃ and Fe₃Pt) lay about as far below.", "A non-collinear magnetic order, of which none was calculated, may be lower.", "r²SCAN can give a metal moments that are too large, or that the real one lacks, and can choose the wrong order."], "caution": "Some of these results are doubtful; see the notes after them.", "structure": {"cell": {"a": 4.948, "c": 26.211}, "sites": [["Ta", "6c", 0, 0, 0.3456], ["Ta", "6c", 0, 0, 0.4498], ["Nb", "3a", 0, 0, 0], ["Nb", "6c", 0, 0, 0.1653], ["Co", "18h", 0.1624, 0.8376, 0.7447]], "relaxed_in": "r²SCAN", "before_relaxation": {"source": "a calculated one from the Open Quantum Materials Database", "space_group": "R-3m", "cell": {"a": 4.947, "c": 26.258}, "sites": [["Ta", "6c", 0, 0, 0.346], ["Ta", "6c", 0, 0, 0.4497], ["Nb", "3a", 0, 0, 0], ["Nb", "6c", 0, 0, 0.1662], ["Co", "18h", 0.1628, 0.8372, 0.7447]]}}, "values": {"formation_energy_eV_per_atom": -0.105, "energy_above_hull_meV_per_atom": 63, "cohesive_energy_eV_per_atom": 6.22, "band_gap_eV": 0.0, "states_at_fermi_level_per_eV_per_atom": 0.92, "unenhanced_sommerfeld_coefficient_mJ_per_K2_per_mol_of_atoms": 2.17, "density_g_per_cm3": 12.16, "volume_Å3_per_atom": 14.25, "magnetic_order": "antiferromagnetic", "kind_of_order_is_decided_in_this_method": false, "net_moment_μB_per_formula_unit": 0.0, "formation_energy_with_spin_orbit_eV_per_atom": -0.109, "band_gap_with_spin_orbit_eV": 0.0, "states_at_fermi_level_with_spin_orbit_per_eV_per_atom": 0.91, "dimensions_of_bonding": 3, "is_polar": false, "nearest_neighbours_Å": {"Co–Co": 2.41, "Nb–Co": 2.52, "Ta–Ta": 2.63}, "neighbours": {"Ta1": "4 Ta (1 at 2.73 and 3 at 2.93 Å), 9 Co (3 at 2.75 and 6 at 3.02 Å) and 3 Nb at 2.87 Å", "Ta2": "2 Ta at 2.63 and 2.73 Å, 6 Co at 2.67 Å and 6 Nb (3 at 3.13 and 3 at 3.16 Å)", "Nb1": "6 Co at 2.52 Å and 6 Ta at 2.87 Å [icosahedron]", "Nb2": "6 Co (3 at 2.72 and 3 at 2.74 Å), 3 Nb at 2.86 Å and 6 Ta (3 at 3.13 and 3 at 3.16 Å)", "Co": "4 Co (2 at 2.41 and 2 at 2.54 Å), 3 Nb (1 at 2.52, 1 at 2.72 and 1 at 2.74 Å) and 5 Ta (2 at 2.67, 1 at 2.75 and 2 at 3.02 Å) [icosahedron]"}, "lowest_mixture_of_other_formulas": [{"formula": "TaCo", "space_group": "Pm-3m", "share_of_atoms": 0.615, "formation_energy_eV_per_atom": -0.207, "structure_is_from": "the Materials Project"}, {"formula": "Nb2Co", "space_group": "I4/mcm", "share_of_atoms": 0.231, "formation_energy_eV_per_atom": -0.094, "structure_is_by_analogy": true}, {"formula": "NbCo", "space_group": "Pm-3m", "share_of_atoms": 0.154, "formation_energy_eV_per_atom": -0.127, "structure_is_from": "the Materials Project"}], "energy_above_that_mixture_meV_per_atom": 63}, "notes_on_the_results": {"notes": ["Another structure of this formula, one from OQMD in space group R-3m too but with its atoms arranged differently, lies 18 meV per atom below the crystal. That structure has a formation energy of −0.124 eV per atom and 14.3 Å³ per atom, and is listed with 13 atoms in its primitive cell. On its own mesh of k-points, that structure's gap is zero in r²SCAN.", "The magnetic order is undecided, since the lowest states are too close to rank with confidence.", "In its magnetic order, a distortion strains the crystal by up to 0.4%, which is averaged out in the structure that is given."]}, "run_times": {"relaxation_and_ground_state": ["The learned potential PET-OMat, first guess at the structure, which DFT may not use (13 atoms): 8 s on 4 vCPUs (AMD EPYC).", "r²SCAN single point, 7 runs (13 atoms): from 16 s (256 k-points, light settings) to 69 s (256 k-points, spin-polarised, light settings) on 4 vCPUs (Intel Xeon), summing to 4.3 min.", "r²SCAN single point, 22 runs (spin-polarised): from 10 s (13 atoms, 500 k-points) to 2.4 min (26 atoms, 250 k-points) on 16 vCPUs, summing to 25 min.", "r²SCAN relaxation, 6 runs: from 12 s (13 atoms, 256 k-points, 6 steps) to 2.8 min (26 atoms, 120 k-points, spin-polarised, 7 steps) on 16 vCPUs, summing to 7.1 min.", "r²SCAN single point with band energies (26 atoms, 250 k-points, bands at 184 k-points, spin-polarised): 5.3 min on 16 vCPUs (Intel Xeon).", "r²SCAN single point with density of states (26 atoms, 54 k-points, 432-point k-mesh for the density of states, spin-polarised): 2.1 min on 16 vCPUs (Intel Xeon).", "r²SCAN+SOC single point with density of states (26 atoms, 54 k-points, 432-point k-mesh for the density of states): 11 min on 16 vCPUs (Intel Xeon).", "Together these used 14 vCPU-hours."]}}